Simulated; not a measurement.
{"property": "adsorption energy", "adsorbate": "HF", "adsorbate_name": "hydrogen fluoride", "adsorbate_formula": "HF", "surface": "bare TiN(100)", "series": ["Adsorption of the hydrides of C, N, O and F on bare TiN(100), changing the element", "Adsorption of the hydrogen halides on bare TiN(100), changing the halogen", "Adsorption of fluorinating gases on bare TiN(100), changing the gas", "Adsorption of HF on the bare (100) faces of cubic nitrides and carbides, changing the compound", "Adsorption of HF on the metals, nitrides and oxides that meet in selective deposition, changing the surface"], "definition": "The energy of the slab with one adsorbate, less those of the relaxed clean slab and the free adsorbate, so that a negative one means binding. It has no zero-point, thermal or spin–orbit term.", "method": "Plane-wave PAW DFT, with a dipole correction and Gaussian smearing of 0.2 eV, extrapolated to none. r²SCAN+rVV10 relaxed the slabs at a cutoff of 570 eV with a shifted 2×2 mesh, and their energies are single points with a Γ-centred 3×3 mesh. rev-vdW-DF2, vdW-DF2 and RPBE each relaxed the lowest structure and its references again, with no search of its own (so a looser form may be lower in it) and with the slab scaled to its own lattice, at 510 eV (570 for vdW-DF2). The free adsorbate is in a box, at Γ with 0.01 eV of smearing. The DFT code's cutoffs are the middle of a smooth edge, and its single points have its search for lower electronic states. The slab's runs have no spin.", "slab": "The slab was cut from the bulk crystal, with 4 atomic layers. The lowest 2 are held at the bulk's places. Its cell has 52 Ti and 52 N, and one adsorbate on one side, which is 0.86 per nm².", "search": "The learned potential PET-MAD with D3 and another learned potential proposed poses from 208 starts and 40 further moves. DFT took a few steps in 14 trials, and went on to relax 10. The search was for the whole molecule, and didn't look for its reactions, whose products may lie much lower. Starts were put in contact, so a barrier may lie between the gas and a structure here.", "known_errors": "Against 5 measured energies of small molecules on RuO₂, IrO₂ and TiN, r²SCAN+rVV10 failed our check. It missed them by 0.47 eV on average (41% of their mean), mostly binding too strongly. The other methods' errors in the energies were 31% in rev-vdW-DF2, 17% in vdW-DF2 and 36% in RPBE. None of those adsorbates split or took the slab's atoms. Against the RPA on its own structures, on Cu, Ru, Mo and TiN, r²SCAN+rVV10 bound molecules more strongly by 0.42 eV on average (44%, in 38 cases), and atoms and radicals by 0.45 eV (12%, in 17). rev-vdW-DF2 did so by 21% and 13%. In 70 random cases, two searches that were at least as thorough as this one differed by over 0.05 eV in five (by up to 1.2 eV, or about 50%), and in a sixth only one of them found a minimum with the molecule whole. So a lower structure is missed in a few per cent or more. In 25 cases, 1.3 to 2 times the area moved the energy by 0.02 eV on average (1%), and 0.19 at most. On ten metallic faces two more held layers moved CO's and O's energies by 0.06 eV on average (2%), and by 0.13 at most. ", "outcome": "No start stayed whole when DFT relaxed it, even one that began with no bond to the surface, so there is no value for the whole adsorbate. The rest is for the lowest product of those starts or of the same at other sites, which needn't be the lowest that there is.", "energy_of_that_product_eV": {"r²SCAN+rVV10": -1.73, "rev-vdW-DF2": -1.33, "vdW-DF2": -1.84, "RPBE": -1.05}, "agreement": "The 4 functionals agree on the sign. They span 0.79 eV, or 46% of r²SCAN+rVV10's value.", "in_r²SCAN+rVV10": {"geometry": {"about": "A bond here is a distance within 0.4 Å of the sum of two covalent radii, or 0.3 Å with H.", "binding": "It is split into F (bonded to the surface's Ti) and H (bonded to the surface's Ti). Within the adsorbate 1 F–H bond opened.", "bonds_to_the_surface": {"adsorbate F to surface Ti (which had 5 N among its neighbours)": {"ang": [1.81], "bond_index_ICOBI": [0.8]}, "adsorbate H to surface Ti (which had 5 N among its neighbours)": {"ang": [1.75], "bond_index_ICOBI": [0.72]}}, "height_of_its_lowest_F_over_the_outermost_N_and_Ti_ang": 2.04, "largest_move_in_the_slab_but_for_H_ang": {"Ti": 0.32}, "shortest_distance_to_its_periodic_images_ang": 6.66}, "rVV10's_term_within_the_whole_eV": -0.07, "bader_charges_e": {"net_on_the_adsorbate's_atoms": -1.2, "at_its_closest_bonds_before_and_after": {"adsorbate F": [-0.72, -0.68], "adsorbate H": [0.72, -0.52], "surface Ti (which had 5 N among its neighbours)": [1.84, 2.07]}}, "dipole_of_the_free_adsorbate_debye": 1.79, "work_function_clean_and_covered_eV": [2.78, 3.81], "d_band_centre_of_the_clean_site_from_the_fermi_level_eV": {"Ti": 0.83}, "other_relaxed_structures": [{"binding": "It is split into F (bonded to the surface's Ti) and H (bonded to the surface's N). Within the adsorbate 1 F–H bond opened.", "energy_from_the_same_zero_eV": -1.3}], "structure": {"about": "In Å, from the slab's nearest atom, with z along the outward normal.", "cell_ang": [[10.77, 0.0, 0.0], [0.0, 10.77, 0.0], [0.0, 0.0, 23.0]], "adsorbate": ["F 4.17 0.83 1.89", "H 0.00 0.00 1.75"], "nearest_atoms_of_the_slab": ["Ti 0.00 0.00 0.00", "Ti 4.16 0.83 0.08", "N -2.07 -0.41 -0.11", "N 0.43 -2.08 -0.11", "N -0.41 2.08 -0.11", "N 2.08 0.42 -0.13", "N 6.24 1.25 -0.12", "N 4.57 -1.25 -0.12", "N 3.74 2.91 -0.12", "Ti -2.46 1.66 -0.23", "Ti -1.64 -2.48 -0.22", "Ti 2.50 -1.65 -0.22", "Ti 1.67 2.48 -0.22", "Ti 6.63 -0.82 -0.23", "Ti 5.81 3.31 -0.23"]}}, "as_the_other_functionals_relaxed_it": {"rev-vdW-DF2": {"lattice_longer_by_percent": 0.1, "bond_from_its_F_to_Ti_ang": 1.82}, "vdW-DF2": {"lattice_longer_by_percent": 2.5, "bond_from_its_F_to_Ti_ang": 1.84}, "RPBE": {"lattice_longer_by_percent": 1.2, "bond_from_its_F_to_Ti_ang": 1.83}}, "orbital_levels_from_the_vacuum_eV": {"about": "An empty level within 1.2 eV of the vacuum is left out.", "r²SCAN+rVV10": {"free_adsorbate": {"highest_filled": -10.07}}}, "runs_below": "They are those on the slab with its adsorbate, and any that ran out of memory. The references' had like inputs, and are left out with their warnings. The first steps were stopped after six on purpose, which the DFT code can call a failure.", "run_times": ["relaxations with a learned potential, and not DFT, 2 runs (106 atoms): 1 to 20 s each on one shared H100.", "anneals by molecular dynamics, and relaxations with a learned potential, and not DFT (106 atoms): 29 s on one shared H100.", "search for poses with the learned potential PET-MAD-S 1.6.0 and D3 (106 atoms): 400 s on 16 vCPUs (Intel Xeon).", "r²SCAN+rVV10 first steps from several poses in the DFT code, 4 runs (106 atoms): 344 to 671 s each on 8 vCPUs (AMD EPYC).", "r²SCAN+rVV10 relaxation, 9 runs (106 atoms): 174 to 398 s each on 8 vCPUs (AMD EPYC).", "run in the DFT code that needed more memory: 492 s on 8 vCPUs (AMD EPYC).", "r²SCAN+rVV10 single point (106 atoms): 269 s on 16 vCPUs (AMD EPYC).", "r²SCAN+rVV10 single point (106 atoms): 273 s on 8 vCPUs (AMD EPYC).", "rev-vdW-DF2 relaxation (106 atoms): 68 s on 8 vCPUs (AMD EPYC).", "rev-vdW-DF2 single point (106 atoms): 81 s on 8 vCPUs (AMD EPYC).", "vdW-DF2 relaxation (106 atoms): 100 s on 8 vCPUs (AMD EPYC).", "vdW-DF2 single point (106 atoms): 146 s on 8 vCPUs (AMD EPYC).", "RPBE relaxation (106 atoms): 62 s on 8 vCPUs (AMD EPYC).", "RPBE single point (106 atoms): 109 s on 8 vCPUs (AMD EPYC)."]}